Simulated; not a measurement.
{"formula": "C14H14CdCl2N2O4", "space_group": "P-1", "property": "electric field gradients and quadrupole couplings", "method": {"name": "r²SCAN+rVV10", "program": "dft", "known_error": "In our tests on 74 crystals, 83 quadrupole couplings of various elements lay typically 10% from the measured ones, and within 25% four times in five, though small ones can be far off."}, "notes": ["The gradients are for atoms at rest. Vzz is the tensor's principal value of largest size. A coupling is the size of eQVzz/h, for the isotope's tabulated quadrupole moment Q (Stone, IAEA, INDC(NDS)-0833, 2021). A site's number counts its element's sites in the structure's order.", "Our tests had no ²H, and no ¹⁴N in a molecule. Where water or a CH₃, NH₃ or NH₄ group turns, a measured coupling is an average, and can be far smaller.", "The remaining notes are on the crystal's structure and ground state.", "The gap in r²SCAN+rVV10 is typically 20 to 30% too narrow, by our tests."], "caution": "Some of these results are doubtful; see the notes after them.", "structure": {"cell": {"a": 6.294, "b": 7.398, "c": 17.153, "alpha": 96.33, "beta": 97.12, "gamma": 103.91}, "sites": [["N", "2i", 0.1372, 0.3239, 0.4124], ["N", "2i", 0.2991, 0.8787, 0.3308], ["H", "2i", -0.0253, 0.305, 0.4189], ["H", "2i", 0.074, 0.5292, 0.8344], ["H", "2i", -0.0057, 0.9261, 0.2172], ["H", "2i", 0.0699, 0.0626, 0.0944], ["H", "2i", 0.1577, 0.6358, 0.7062], ["H", "2i", 0.1583, 0.7717, 0.322], ["H", "2i", 0.2287, 0.4186, 0.4595], ["H", "2i", 0.2321, 0.6585, 0.0274], ["H", "2i", 0.238, 0.8839, 0.839], ["H", "2i", 0.3112, 1.0135, 0.7138], ["H", "2i", 0.3758, 0.2837, 0.9597], ["H", "2i", 0.4275, 0.828, 0.3529], ["H", "2i", 0.3833, 0.4586, 0.756], ["H", "2i", 0.4662, 0.5676, 0.6283], ["Cd", "2i", 0.238, 0.0499, 0.4472], ["C", "2i", 0.0118, 0.4023, 0.2823], ["C", "2i", 0.0585, 0.4618, 0.2108], ["C", "2i", 0.1633, 0.9727, 0.2056], ["C", "2i", 0.1825, 0.3894, 0.3399], ["C", "2i", 0.2051, 0.0474, 0.1368], ["C", "2i", 0.2775, 0.5101, 0.1969], ["C", "2i", 0.3385, 0.9529, 0.2597], ["C", "2i", 0.3385, 0.5781, 0.1228], ["C", "2i", 0.4045, 0.9232, 0.8252], ["C", "2i", 0.4016, 0.4398, 0.3262], ["C", "2i", 0.4226, 0.1009, 0.1211], ["C", "2i", 0.4448, 0.9944, 0.7559], ["C", "2i", 0.4475, 0.4995, 0.2553], ["C", "2i", 0.4812, 0.1875, 0.0508], ["O", "2i", 0.1735, 0.599, 0.0735], ["O", "2i", 0.3156, 0.2171, 0.0038], ["O", "2i", 0.3246, 0.7699, 0.9611], ["O", "2i", 0.4671, 0.3875, 0.8893], ["Cl", "2i", 0.1626, 0.172, 0.5891], ["Cl", "2i", 0.3498, 0.7611, 0.515]], "relaxed_in": "r²SCAN+rVV10", "starting_structure": "a measured one from the Crystallography Open Database"}, "values": {"sites": {"N1": {"Vzz_1e21_V_per_m2": -6.34, "asymmetry": 0.37, "isotope": "14N", "quadrupole_coupling_size_MHz": 3.13, "highest_NQR_line_MHz": 2.64}, "N2": {"Vzz_1e21_V_per_m2": -6.27, "asymmetry": 0.35, "isotope": "14N", "quadrupole_coupling_size_MHz": 3.1, "highest_NQR_line_MHz": 2.59}, "H1": {"Vzz_1e21_V_per_m2": 3.31, "asymmetry": 0.12, "isotope": "2H", "quadrupole_coupling_size_MHz": 0.228, "highest_NQR_line_MHz": 0.178}, "H2": {"Vzz_1e21_V_per_m2": 2.77, "asymmetry": 0.05, "isotope": "2H", "quadrupole_coupling_size_MHz": 0.192, "highest_NQR_line_MHz": 0.146}, "H3": {"Vzz_1e21_V_per_m2": 2.86, "asymmetry": 0.08, "isotope": "2H", "quadrupole_coupling_size_MHz": 0.198, "highest_NQR_line_MHz": 0.152}, "H4": {"Vzz_1e21_V_per_m2": 2.8, "asymmetry": 0.05, "isotope": "2H", "quadrupole_coupling_size_MHz": 0.194, "highest_NQR_line_MHz": 0.148}, "H5": {"Vzz_1e21_V_per_m2": 2.85, "asymmetry": 0.08, "isotope": "2H", "quadrupole_coupling_size_MHz": 0.197, "highest_NQR_line_MHz": 0.152}, "H6": {"Vzz_1e21_V_per_m2": 3.43, "asymmetry": 0.12, "isotope": "2H", "quadrupole_coupling_size_MHz": 0.237, "highest_NQR_line_MHz": 0.185}, "H7": {"Vzz_1e21_V_per_m2": 3.35, "asymmetry": 0.12, "isotope": "2H", "quadrupole_coupling_size_MHz": 0.232, "highest_NQR_line_MHz": 0.181}, "H8": {"Vzz_1e21_V_per_m2": 2.28, "asymmetry": 0.15, "isotope": "2H", "quadrupole_coupling_size_MHz": 0.157, "highest_NQR_line_MHz": 0.124}, "H9": {"Vzz_1e21_V_per_m2": 2.87, "asymmetry": 0.03, "isotope": "2H", "quadrupole_coupling_size_MHz": 0.199, "highest_NQR_line_MHz": 0.151}, "H10": {"Vzz_1e21_V_per_m2": 2.81, "asymmetry": 0.09, "isotope": "2H", "quadrupole_coupling_size_MHz": 0.194, "highest_NQR_line_MHz": 0.15}, "H11": {"Vzz_1e21_V_per_m2": 2.35, "asymmetry": 0.15, "isotope": "2H", "quadrupole_coupling_size_MHz": 0.162, "highest_NQR_line_MHz": 0.128}, "H12": {"Vzz_1e21_V_per_m2": 3.35, "asymmetry": 0.12, "isotope": "2H", "quadrupole_coupling_size_MHz": 0.231, "highest_NQR_line_MHz": 0.18}, "H13": {"Vzz_1e21_V_per_m2": 2.88, "asymmetry": 0.04, "isotope": "2H", "quadrupole_coupling_size_MHz": 0.199, "highest_NQR_line_MHz": 0.151}, "H14": {"Vzz_1e21_V_per_m2": 2.83, "asymmetry": 0.08, "isotope": "2H", "quadrupole_coupling_size_MHz": 0.196, "highest_NQR_line_MHz": 0.151}, "Cd": {"Vzz_1e21_V_per_m2": -3.56, "asymmetry": 0.8}, "C1": {"Vzz_1e21_V_per_m2": 2.22, "asymmetry": 0.24}, "C2": {"Vzz_1e21_V_per_m2": 3.51, "asymmetry": 0.12}, "C3": {"Vzz_1e21_V_per_m2": 2.01, "asymmetry": 0.34}, "C4": {"Vzz_1e21_V_per_m2": -3.14, "asymmetry": 0.48}, "C5": {"Vzz_1e21_V_per_m2": 3.55, "asymmetry": 0.09}, "C6": {"Vzz_1e21_V_per_m2": 1.92, "asymmetry": 0.66}, "C7": {"Vzz_1e21_V_per_m2": -3.21, "asymmetry": 0.45}, "C8": {"Vzz_1e21_V_per_m2": 3.68, "asymmetry": 0.73}, "C9": {"Vzz_1e21_V_per_m2": 3.54, "asymmetry": 0.05}, "C10": {"Vzz_1e21_V_per_m2": 2.47, "asymmetry": 0.23}, "C11": {"Vzz_1e21_V_per_m2": 1.74, "asymmetry": 0.78}, "C12": {"Vzz_1e21_V_per_m2": 2.14, "asymmetry": 0.33}, "C13": {"Vzz_1e21_V_per_m2": 3.51, "asymmetry": 0.05}, "C14": {"Vzz_1e21_V_per_m2": 3.67, "asymmetry": 0.81}, "O1": {"Vzz_1e21_V_per_m2": 12.3, "asymmetry": 0.17, "isotope": "17O", "quadrupole_coupling_size_MHz": 7.59, "highest_NQR_line_MHz": 2.26}, "O2": {"Vzz_1e21_V_per_m2": 12.4, "asymmetry": 0.19, "isotope": "17O", "quadrupole_coupling_size_MHz": 7.7, "highest_NQR_line_MHz": 2.29}, "O3": {"Vzz_1e21_V_per_m2": -13.2, "asymmetry": 0.41, "isotope": "17O", "quadrupole_coupling_size_MHz": 8.14, "highest_NQR_line_MHz": 2.37}, "O4": {"Vzz_1e21_V_per_m2": -13.0, "asymmetry": 0.43, "isotope": "17O", "quadrupole_coupling_size_MHz": 8.05, "highest_NQR_line_MHz": 2.34}, "Cl1": {"Vzz_1e21_V_per_m2": -6.8, "asymmetry": 0.09, "Vzz_axis": "at 89° to its shortest bond (to Cd)", "isotope": "35Cl", "quadrupole_coupling_size_MHz": 13.4, "highest_NQR_line_MHz": 6.72}, "Cl2": {"Vzz_1e21_V_per_m2": -6.07, "asymmetry": 0.46, "Vzz_axis": "at 47° to the line to its nearest atom, an H", "isotope": "35Cl", "quadrupole_coupling_size_MHz": 12.0, "highest_NQR_line_MHz": 6.2}}}, "ground_state": {"method": "r²SCAN+rVV10", "program": "dft", "energy_above_hull_meV_per_atom": 154, "magnetic_order": "none"}, "notes_on_the_results": {"notes": ["By Löwdin's projections, Cl1's p orbital along the axis of Vzz holds 1.96 electrons, and the two across it 1.87 each on average; Cl2's p orbital along the axis of Vzz holds 1.95 electrons, and the two across it 1.87 each on average. These counts move charge from anions to cations, so they compare only between sites with like neighbours, and to about 0.03 electron. In our tests an imbalance of under 0.2 electron followed the gradient poorly.", "Where the asymmetry is near 1, Vzz's sign and axis say little."]}, "run_times": {"this_property": ["r²SCAN+rVV10 single point with electric field gradients (74 atoms, 50 k-points): 36 s on 16 vCPUs (AMD EPYC).", "r²SCAN+rVV10 single point (74 atoms, 50 k-points): 58 s on 16 vCPUs (AMD EPYC).", "Together these used 25 vCPU-minutes."]}}